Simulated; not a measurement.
{"formula": "NaSm3SiS7", "space_group": "P6_3", "property": "surface energy and band edges", "of": {"face": "(1 1 -2 0)", "termination": "half a plane of Na2Si2S2, with 2 S at 0.37 Å beneath it as cut"}, "method": {"name": "r²SCAN on a slab, with HSE06 for the band edges that are marked so", "program": "our DFT code", "known_error": "In our tests on ten faces, ionisation energies were on average 0.4 eV off in HSE06 and 0.8 in r²SCAN, and up to 1.1 and 1.7 too low (MgO), and seven faces' affinities 0.3 and 0.4 eV off on average, and up to 0.9 and 1.2; the surface energy is untested."}, "notes": ["The band edges are the crystal's own, and leave out the face's states in the gap.", "The cut leaves half of one plane on each side, and a face that ends in a whole plane can have very different values.", "The cut breaks 11.9 Sm–S (2.84 to 3.03 Å), 5.9 Na–S (2.71 to 2.72 Å) and 2.0 Si–S (2.14 Å) bonds per nm², for the two new faces together.", "The band edges leave out the 4f levels of Sm, which may really lie in the gap and set the ionisation energy or the affinity.", "The slab is bare and stoichiometric. A learned potential (PET-OMat) chose its cut and starting positions, from which r²SCAN relaxed it, with its middle held. A reconstruction may have been missed.", "The remaining notes are on the crystal's structure and ground state.", "Sm is calculated as trivalent, with its 4f electrons held in the core, so their moment and levels are left out. Its PAW file is pslibrary's, regenerated with an added f projector that was set by agreement with VASP.", "Sm's empty 4f level may really lie below the conduction band, and narrow the gap.", "The gap in r²SCAN is usually too narrow, unless a real 4f level lies inside it."], "caution": "Some of these results are doubtful; see the notes after them.", "structure": {"cell": {"a": 10.153, "c": 5.735}, "sites": [["Na", "2a", 0, 0, 0], ["Sm", "6c", 0.1255, 0.3609, 0.2697], ["Si", "2b", "1/3", "2/3", 0.8582], ["S", "2b", "1/3", "2/3", 0.4918], ["S", "6c", 0.0898, 0.2585, 0.7488], ["S", "6c", 0.1129, 0.5901, 0.0045]], "relaxed_in": "r²SCAN", "starting_structure": "a calculated one from the Materials Project", "slab": {"atoms": 96, "thickness_A": 20.3, "surface_cell": {"a": 5.73, "b": 17.59, "gamma": 90.0}}}, "values": {"surface_energy_J_per_m2": 0.8, "ionisation_energy_eV": 5.82, "electron_affinity_eV": 3.46, "ionisation_energy_hse06_eV": 6.22, "electron_affinity_hse06_eV": 3.3, "gap_at_face_eV": 1.79, "filled_surface_states_above_valence_top_eV": 0.56, "tensile_surface_stress_averaged_over_directions_N_per_m": 0.5, "outer_atoms_move_out_from_slab_middle_A": {"Si": -1.07, "S": -0.2, "Na": 0.32}}, "ground_state": {"method": "r²SCAN", "program": "our DFT code", "energy_above_hull_meV_per_atom": 24, "magnetic_order_without_4f_moments": "none"}, "notes_on_the_results": {"notes": ["Relaxing moves S atoms by up to 1.9 Å, so the values are of a face that has rearranged, and may no longer end as it was cut."]}, "run_times": {"this_property": ["The learned potential PET-OMat, first guess at the structure, which DFT may not use (24 atoms): 10 s on 4 vCPUs (Intel Xeon).", "The learned potential PET-OMat, screening and relaxations of candidate slabs, 5 runs (at most 128 atoms): from 60 s (1 face) to 6.8 min (13 faces) on 16 vCPUs (AMD EPYC), summing to 12 min.", "Our DFT code, r²SCAN relaxation in a fixed cell, 6 runs (cell with vacuum): from 21 s (48 atoms, 6 k-points, 6 steps) to 1.7 min (72 atoms, 3 k-points, 8 steps) on 16 vCPUs, summing to 6.2 min.", "Our DFT code, r²SCAN single point, 20 runs: from 17 s (48 atoms, 8 k-points, cell with vacuum) to 29 min (120 atoms, 25 k-points, cell with vacuum) on 16 vCPUs, summing to 88 min.", "Our DFT code, r²SCAN single point, 5 runs (24 atoms): from 28 s (20 k-points) to 49 s (28 k-points) on 4 vCPUs (Intel Xeon), summing to 3.3 min.", "Our DFT code, r²SCAN single point with band energies, 3 runs (8 k-points, bands at 18 k-points, cell with vacuum): from 2.0 min (72 atoms) to 4.0 min (96 atoms) on 16 vCPUs (Intel Xeon), summing to 8.0 min.", "Our DFT code, r²SCAN single point with band energies, 2 runs (24 atoms, bands at 1 k-point): 25 s (16 k-points) and 39 s (36 k-points) on 4 vCPUs (Intel Xeon).", "Our DFT code, HSE06 single point with band energies (24 atoms, 36 k-points, bands at 2 k-points): 6.1 min on 16 vCPUs (Intel Xeon).", "Our DFT code, HSE06 single point, 3 runs (cell with vacuum): from 31 min (48 atoms, 6 k-points) to 86 min (72 atoms, 3 k-points) on 16 vCPUs (Intel Xeon), summing to 2.7 h.", "Together these used 75 vCPU-hours.", "These runs were for 7 cuts of its faces together."]}}